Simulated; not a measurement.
{"formula": "FePaGe2O8", "space_group": "I-4m2", "property": "effective masses", "method": {"name": "r²SCAN+U without spin–orbit coupling or phonons, as the bare bands' conductivity masses, averaged over each edge's carriers at 300 K", "program": "The DFT code and BoltzTraP2 26.3.1", "known_error": "We have no test on magnets or on bands as narrow as its electrons', whose masses depend strongly on the functional and the U, and whose real carriers often hop as small polarons."}, "notes": ["A carrier's mass is the harmonic mean over directions.", "The distance to the next band is the least at one k-point, among the states within 0.1 eV of the edge.", "The masses are averaged over magnetic domains.", "The moments are held in their order, which a real crystal may have lost at 300 K. Another order, even of nearly the same energy, can halve or double a heavy mass.", "These masses can depend strongly on the U, and with the same U two codes differed by a quarter in one of our tests. Real carriers in such a crystal may hop as small polarons, which are left out.", "In reality an actinide's 5f bands are much changed by spin–orbit coupling and by correlation, which are left out, so the figures for any edge that is made of them are only a rough guide.", "The remaining notes are on the crystal's structure and ground state.", "Few compounds of Pa have been made, so a missing competing phase is likelier than usual.", "In our tests on oxides, the gap in r²SCAN with a U missed measured ones by 0.5 eV on average, and was about as often too wide as too narrow.", "With spin–orbit coupling a gap in r²SCAN+U is usually too narrow, so it needn't be nearer the real one than the gap without.", "r²SCAN+U can choose the wrong magnetic order, or give one to a crystal that really has none."], "structure": {"cell": {"a": 6.745, "c": 6.416}, "sites": [["Fe", "2a", 0, 0, 0], ["Pa", "2c", 0, 0.5, 0.25], ["Ge", "2b", 0, 0, 0.5], ["Ge", "2d", 0, 0.5, 0.75], ["O", "8i", 0.1856, 0, 0.6865], ["O", "8i", 0.305, 0, 0.0657]], "relaxed_in": "r²SCAN+U (U = 2.5 eV on Fe)", "starting_structure": "a calculated one from the Alexandria database"}, "values": {"electron_mass_mₑ": 25, "electron_masses_by_direction_mₑ": {"in the ab plane": 31, "along c": 18}, "electron_density_of_states_mass_mₑ": 23, "effective_density_of_conduction_states_at_300_K_per_cm3": 2.7e+21, "distance_to_the_next_conduction_band_of_its_spin_eV": 0.0, "hole_mass_mₑ": 2.3, "hole_masses_by_direction_mₑ": {"in the ab plane": 1.7, "along c": 6.6}, "hole_density_of_states_mass_mₑ": 6.1, "effective_density_of_valence_states_at_300_K_per_cm3": 3.8e+20, "distance_to_the_next_valence_band_of_its_spin_eV": 0.0}, "ground_state": {"method": "r²SCAN+U", "program": "dft", "energy_above_hull_meV_per_atom": 127, "magnetic_order": "antiferromagnetic"}, "notes_on_the_results": {"notes": ["The magnetic cell is twice as large as the crystal's primitive cell. That folds the bands, so the next band can be the same one, brought from another wavevector."]}, "run_times": {"this_property": ["r²SCAN+U single point with band energies, 6 runs (24 atoms, 128 k-points, spin-polarised): from 76 s (bands at 40 k-points) to 5.5 min (bands at 320 k-points) on 16 vCPUs, summing to 23 min.", "BoltzTraP2, band interpolation and Boltzmann transport (24 atoms, 22 bands, 599 irreducible k-points): 27 s on 4 vCPUs (AMD EPYC).", "Together these used 6.1 vCPU-hours."]}}